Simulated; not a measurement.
{"formula": "Y3ZrIr8", "space_group": "R3m", "property": "plasma frequency and Fermi velocity", "method": {"name": "r²SCAN", "program": "The DFT code and BoltzTraP2 26.3.1", "known_error": "In our tests on 28 metals, its plasma frequencies missed the measured ones by 13% in the median and were mostly too high, most of all in the magnets Fe and FeSn, at 1.7 and 2.6 times the measured."}, "notes": ["BoltzTraP2 interpolated the bands from 728 irreducible k-points. The sums over the Fermi surface are at 300 K, without spin–orbit coupling. The plasma frequency is Drude's, unscreened. All electrons are taken to have one mean free path λ, which isn't calculated. Correlations that make electrons heavier are left out."], "structure": {"cell": {"a": 5.302, "c": 25.985}, "sites": [["Y", "3a", 0, 0, 0], ["Y", "3a", 0, 0, 0.1254], ["Y", "3a", 0, 0, 0.5006], ["Zr", "3a", 0, 0, 0.625], ["Ir", "3a", 0, 0, 0.3128], ["Ir", "3a", 0, 0, 0.8127], ["Ir", "9b", 0.1657, 0.8343, 0.8974], ["Ir", "9b", 0.1675, 0.8325, 0.3948]], "relaxed_in": "r²SCAN", "starting_structure": "a calculated one from the Alexandria database"}, "values": {"plasma_frequency_eV": 3.01, "rms_fermi_velocity_1e5_m_per_s": 3.69, "resistivity_times_mean_free_path_1e-16_ohm_m2": 20.7, "lowest_plasma_frequency_eV": 2.95, "highest_plasma_frequency_eV": 3.04, "resistivity_times_mean_free_path_along_best_axis_1e-16_ohm_m2": 20.3, "resistivity_times_mean_free_path_along_worst_axis_1e-16_ohm_m2": 21.8}, "ground_state": {"method": "r²SCAN", "program": "dft", "energy_above_hull_meV_per_atom": 38, "magnetic_order": "none"}, "notes_on_the_results": {"notes": ["The plasma frequency is 3.04 eV in the ab plane and 2.95 along c, with a root mean square of 3.01. On their own k-mesh, these sums have 0.45 states per eV and atom at the Fermi level.", "The resistivity times λ is 20.3 × 10⁻¹⁶ Ω m² in the ab plane and 21.8 along c, with a harmonic mean of 20.7."]}, "run_times": {"this_property": ["r²SCAN single point with band energies (12 atoms, 256 k-points, bands at 48 k-points): 50 s on 4 vCPUs (Intel Xeon).", "r²SCAN single point with band energies, 6 runs (12 atoms, 256 k-points): from 14 s (bands at 132 k-points) to 46 s (bands at 290 k-points) on 16 vCPUs, summing to 3.0 min.", "BoltzTraP2, band interpolation and Boltzmann transport, 4 runs (12 atoms, 8 bands): from 4 s (132 irreducible k-points) to 9 s (728 irreducible k-points) on 4 vCPUs (AMD EPYC), summing to 23 s.", "Together these used 53 vCPU-minutes."]}}